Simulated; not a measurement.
{"formula": "KFe2Mo2O10H3", "space_group": "C2/m", "property": "lattice thermal conductivity", "of": {"temperature_K": 300}, "method": {"name": "harmonic phonons by finite displacements in r²SCAN+U", "program": "Our DFT code for the forces and phonopy 4.13 for the interpolation, with our own scripts for the force constants and sums", "known_error": "In our tests of r²SCAN, 11 of 136 crystals with a measured structure had an imaginary mode, and in 7 crystals whose lowest mode was at 20i to 73i cm⁻¹, VASP's lay within 9 cm⁻¹ of it."}, "notes": ["Wavevectors q are in the reciprocal axes of the conventional cell.", "The remaining notes are on the crystal's structure and ground state.", "In our tests on oxides, the gap in r²SCAN with a U missed measured ones by 0.5 eV on average, and was about as often too wide as too narrow.", "r²SCAN+U can choose the wrong magnetic order, or give one to a crystal that really has none."], "caution": "Some of these results are doubtful; see the notes after them.", "structure": {"cell": {"a": 9.557, "b": 6.645, "c": 7.829, "beta": 116.21}, "sites": [["K", "2a", 0, 0, 0], ["Fe", "4f", 0.25, 0.25, 0.5], ["Mo", "4i", 0.4203, 0, 0.2182], ["O", "4i", 0.1423, 0, 0.5751], ["O", "4i", 0.2825, 0, 0.9817], ["O", "4i", 0.3189, 0, 0.366], ["O", "8j", 0.0395, 0.2832, 0.2634], ["H", "2c", 0, 0, 0.5], ["H", "4i", 0.177, 0, 0.7124]], "relaxed_in": "r²SCAN+U (U = 2.5 eV on Fe and 2.7 eV on Mo)", "starting_structure": "a calculated one from the Materials Cloud three-dimensional crystals database, as copied in the data set Massive Atomic Diversity"}, "values": {"conductivity_W_per_m_K": null}, "ground_state": {"method": "r²SCAN+U", "program": "our DFT code", "energy_above_hull_meV_per_atom": 14, "magnetic_order": "antiferromagnetic"}, "notes_on_the_results": {"notes": ["No conductivity was calculated, since the Boltzmann equation needs every phonon to be real.", "There are imaginary modes at 6 of the 6 wavevectors that were calculated. The lowest calculated mode is 765i cm⁻¹ at the zone-boundary point q = (1, 0, 0). It has 79% of its kinetic energy on H and 20% on O. H moves furthest. So the crystal would distort at 0 K, unless zero-point motion prevents it. Heat can make such a structure stable, which harmonic phonons can't show."]}, "run_times": {"this_property": ["Our DFT code, r²SCAN+U single point, 152 runs (spin-polarised): from 32 s (18 atoms, 128 k-points) to 2.8 min (36 atoms, 64 k-points) on 16 vCPUs (AMD EPYC), summing to 4.4 h.", "Our DFT code, PBEsol+U single point, 4 runs (18 atoms, spin-polarised): from 12 s (30 k-points, light settings) to 31 s (48 k-points) on 4 vCPUs (AMD EPYC), summing to 83 s.", "Our DFT code, PBEsol+U single point (18 atoms, 189 k-points, spin-polarised): 21 s on 16 vCPUs (AMD EPYC).", "Our DFT code, PBEsol+U search for the lowest filling of the orbitals, 2 runs (18 atoms, 12 k-points, spin-polarised, light settings): 12 to 39 s each on 4 vCPUs (AMD EPYC).", "Our DFT code, PBEsol+U relaxation (18 atoms, 48 k-points, spin-polarised, 7 steps): 21 s on 16 vCPUs (AMD EPYC).", "Our DFT code, PBEsol+U single point with band energies, 3 runs (18 atoms, 189 k-points, spin-polarised): from 25 s (bands at 111 k-points) to 30 s (bands at 182 k-points) on 16 vCPUs (AMD EPYC), summing to 81 s.", "Our DFT code, PBEsol+U DFPT permittivity and Born charges with their ground state (18 atoms, 75 k-points, further k-points of its own for the field's response, spin-polarised): 2.9 min on 16 vCPUs (AMD EPYC).", "phonopy, phonon spectrum and thermal properties from given force constants (18 atoms): 5 s on 4 vCPUs (AMD EPYC).", "phonopy, phonon density of states from given force constants (18 atoms): 3 s on 4 vCPUs (AMD EPYC).", "Together these used 72 vCPU-hours."]}}